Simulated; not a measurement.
{"formula": "Ti6Mn5Co", "space_group": "Immm", "property": "magnetic ordering temperature, exchange couplings and magnons", "method": {"name": "r²SCAN linear response, with a classical Monte Carlo", "program": "The DFT code and UppASD 6.0.2"}, "notes": ["The spins are turned slightly, with all the electrons free to relax, and the energy is mapped on E = −Σ J e·e over pairs of unit vectors, so a positive J favours parallel spins.", "The Curie–Weiss temperature is much rougher than an ordering temperature, and can have the wrong sign where couplings compete.", "A coupling's neighbours are the number of such pairs that an atom of its first site has, on average.", "An element's sites are numbered as they come in the structure.", "The remaining notes are on the crystal's structure and ground state.", "r²SCAN puts the magnetic metals Cr, Fe and Co too low in energy beside many of their compounds, so one that has been made can seem unstable, most of all where that element is among its competing phases.", "r²SCAN can give a metal moments that are too large, or that the real one lacks, and can choose the wrong order."], "caution": "Some of these results are doubtful; see the notes after them.", "values": {"curie_temperature_K": 735, "mean_field_temperature_K": 945, "curie_weiss_temperature_K": 862, "model_keeps_the_order": true, "magnon_bandwidth_meV": 654, "mean_spins_with_what_they_induce_μB": {"Mn1": 1.18, "Mn2": 1.67, "Mn3": 1.21, "Co": 0.86}, "chief_couplings": [{"pair": "Mn1–Mn2", "distance_Å": 2.96, "neighbours": 4, "J_meV": 44.8}, {"pair": "Mn2–Mn3", "distance_Å": 3.0, "neighbours": 2, "J_meV": 23.6}, {"pair": "Mn2–Mn3", "distance_Å": 3.02, "neighbours": 2, "J_meV": 24.9}, {"pair": "Mn3–Co", "distance_Å": 3.0, "neighbours": 2, "J_meV": 10.3}, {"pair": "Mn1–Co", "distance_Å": 3.02, "neighbours": 2, "J_meV": 26.6}, {"pair": "Mn2–Mn2", "distance_Å": 4.13, "neighbours": 1, "J_meV": 10.9}, {"pair": "Mn3–Mn3", "distance_Å": 4.23, "neighbours": 4, "J_meV": 6.2}, {"pair": "Mn3–Mn3", "distance_Å": 4.23, "neighbours": 2, "J_meV": 4.6}, {"pair": "Mn1–Mn1", "distance_Å": 6.04, "neighbours": 2, "J_meV": 8.4}]}, "structure": {"cell": {"a": 4.238, "b": 6.037, "c": 12.64}, "sites": [["Ti", "4g", 0, 0.2545, 0], ["Ti", "8l", 0, 0.2477, 0.3322], ["Mn", "2b", 0, 0.5, 0.5], ["Mn", "4i", 0, 0, 0.1632], ["Mn", "4j", 0.5, 0, 0.3315], ["Co", "2c", 0.5, 0.5, 0]], "relaxed_in": "r²SCAN", "starting_structure": "a calculated one from the Alexandria database"}, "ground_state": {"method": "r²SCAN", "program": "dft", "energy_above_hull_meV_per_atom": 13, "magnetic_order": "ferrimagnetic"}, "notes_on_the_results": {"notes": ["In this calculation it is a metal. The moments on Ti1 (0.82 μB) and Ti2 (0.80 μB) count as induced, and not as spins. Induced moments are by Hirshfeld's partitioning. The spins of Mn2, Mn3 and Co are given the atoms' own moments, by Hirshfeld's partitioning, since the DFT code's figure for the moment that turns with each is much smaller, or of the other sign. The magnons depend on that choice, and are rough.", "All of one atom's couplings add up to: Mn1 +333, Mn2 +240, Mn3 +210, Co +64.0 meV. The model fades them out between 12 and 24 Å, and each sum is of the faded ones, though the chief couplings are given whole. Couplings that aren't listed change these sums markedly.", "In the model this order is stable against every small turn, so no spiral, canting or other order lies lower.", "Pairs with the small moments of Mn1 and Co carry 59% of the couplings. Such moments change their size as they turn, which the model leaves out, so the temperatures are rough.", "The magnons are from linear spin-wave theory without anisotropy, and the stiffness D of ħω = Dq² is 1490 meV Å², the geometric mean of three principal values that run from 1200 to 1800. That is an exchange stiffness A of 14 pJ/m. The stiffness is for the crystal's own net moment, which is 0.49 times the sum of the model's spins. With the two so far apart, neither stiffness is given as a value. The higher magnons would be broadened by the electrons' spin flips.", "The response is on a k-mesh of 576 points, with a smearing of 0.1 eV.", "A metal's distant couplings converge slowly. In our test on 142 metals of up to 16 atoms, by the force theorem, a k-mesh 1.5 times as fine, with the couplings faded out by 36 Å, changed the mean-field temperature by a median 1%. It changed those stiffnesses and magnon speeds that we would give as values by a median 3%, and one in ten by over 14%, and it reversed the order's stability against small turns in 9 of the metals."]}, "run_times": {"this_property": ["r²SCAN single point (12 atoms, 120 k-points, spin-polarised, light settings): 18 s on 4 vCPUs (Intel Xeon).", "r²SCAN single point with exchange couplings (12 atoms, 576 k-points, spin-polarised): 8.2 min on 16 vCPUs (Intel Xeon).", "UppASD, classical Heisenberg Monte Carlo temperature scan with the model's ground state and spin waves (6 spins and 6,318 couplings per cell, supercells of some thousands of spins): 7.8 min on 4 vCPUs (AMD EPYC).", "Together these used 2.7 vCPU-hours."]}}